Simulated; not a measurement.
{"formula": "CsHIF7", "space_group": "P-1", "property": "spin–orbit splittings at the band edges", "method": {"name": "r²SCAN with spin–orbit coupling", "program": "dft", "known_error": "In our tests on 11 semiconductors with no atom heavier than tellurium, r²SCAN's split-off energies were typically 5% under the measured ones (in Carrier and Wei, arXiv:cond-mat/0403409), while its gaps are usually too narrow, and its spin splittings have had only one test against measurement (Sakano et al., arXiv:1205.3005)."}, "notes": ["The bands, and so the gap, were made self-consistent with spin–orbit coupling, with no atom moved.", "The crystal has an inversion, which with time reversal keeps every level twofold, so no band's spins are split.", "Coordinates of k are in the reciprocal axes of the conventional cell.", "The remaining notes are on the crystal's structure and ground state.", "The gap of a halide in r²SCAN is typically 25 to 35% too narrow, by our tests.", "With spin–orbit coupling a gap in r²SCAN is usually too narrow, so it needn't be nearer the real one than the gap without."], "structure": {"cell": {"a": 5.324, "b": 8.197, "c": 8.442, "alpha": 108.7, "beta": 106.31, "gamma": 92.14}, "sites": [["Cs", "2i", 0.1556, 0.3307, 0.2264], ["H", "2i", 0.1883, 0.7147, 0.5559], ["I", "2i", 0.3041, 0.1471, 0.7315], ["F", "2i", 0.0583, 0.8469, 0.5317], ["F", "2i", 0.115, 0.3307, 0.8327], ["F", "2i", 0.2264, 0.0367, 0.8886], ["F", "2i", 0.2716, 0.6165, 0.5852], ["F", "2i", 0.41, 0.9895, 0.2913], ["F", "2i", 0.4346, 0.7263, 0.0569], ["F", "2i", 0.4722, 0.3068, 0.6554]], "relaxed_in": "r²SCAN", "starting_structure": "a measured one from the Crystallography Open Database"}, "values": {"r²SCAN_gap_without_the_coupling_eV": 5.39, "r²SCAN_gap_with_the_coupling_eV": 5.03, "valence_top_at": "near k = (0, 0.21, −0.08)", "conduction_bottom_at": "zone-boundary point k = (0.5, 0, −0.5)", "valence_spin_splitting_meV": 0, "valence_spin_splitting_coefficient_α_eV_Å": 0, "conduction_spin_splitting_meV": 0, "conduction_spin_splitting_coefficient_α_eV_Å": 0}, "ground_state": {"method": "r²SCAN", "program": "dft", "energy_above_hull_meV_per_atom": 0, "magnetic_order": "none"}, "notes_on_the_results": {"notes": ["Without the coupling, neither edge is a threefold level that lies clear of the other bands, so no split-off energy is given."]}, "run_times": {"this_property": ["r²SCAN+SOC single point with band energies (20 atoms, 36 k-points, with a search for the band edges over many further k-points): 32 s on 16 vCPUs (AMD EPYC)."]}}